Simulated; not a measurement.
{"conductor": "Rh (fcc)", "grain_boundary": "asymmetric 33.6° boundary (-2 -13 5)/(-3 -3 2) (Σ33)", "series": ["Asymmetric high-angle grain boundaries in Rh (fcc)", "The asymmetric 33.6° boundary (-2 -13 5)/(-3 -3 2) (Σ33) in cubic conductors"], "method_of_the_energies": "Plane-wave PAW DFT in our DFT code, at 0 K, without vibrations or spin–orbit coupling. The periodic cell has 232 atoms, and two boundaries about 16 Å apart, which an inversion makes alike. r²SCAN relaxed its atoms (to 0.015 eV/Å, on a coarser mesh, and without the program's test for saddles) and its third vector. The energies are single points on a mesh of 20 k-points in the whole zone, in a single layer along the normal, with a Gaussian smearing of 0.15 eV extrapolated to none, and with the search for lower electronic states on. Those in PBEsol and RPBE are on r²SCAN's structures, scaled evenly to each method's own bulk volume. The plane waves fade out smoothly around 450 eV in r²SCAN, 450 eV in PBEsol and 450 eV in RPBE. The boundary's energy is the excess over the perfect crystal, on the same k-points in the plane, so that much of their error cancels.", "method_of_the_resistance": "Landauer transmission at zero bias between two semi-infinite perfect crystals, from plane-wave PAW DFT in our DFT code, in r²SCAN, PBEsol and LAK (the meta-GGA of Lebeda, Aschebrock and Kümmel), all on one structure. The junction's potential comes from a slab of 338 atoms, with about 15 Å or more of each crystal, k-points that span 38 Å or more, a Gaussian smearing of 0.1 eV and no search for lower electronic states. Each crystal's potential comes from a bulk run of its own. The plane waves fade out smoothly around 450 eV in r²SCAN, 360 eV in PBEsol and 570 eV in LAK. The conductance per area, G, is averaged over the electrons' energies at 300 K, with the atoms at rest, and is summed over 50 inequivalent k-points in r²SCAN, on a fixed mesh of 12×8. With G₁ and G₂ the perfect crystals' ballistic conductances, the specific resistance is 1/G − (1/G₁ + 1/G₂)/2, a formula that takes the arriving electrons' directions to be randomised. 1 fΩ m² is 10⁻¹⁵ Ω m². The junction is one boundary of the periodic cell, cut midway to the next on each side, and not relaxed again. The program's second, refined self-consistent run was left out.", "structure_found_by": "Learned potentials only proposed the structures. 2 independent searches, and one more from their best, made 1,626 trials on the learned NEP89 and PET-MAD-XS, many with annealing, that varied the grains' slide and the boundary's number of atoms. The learned PET-MAD ranked the best. r²SCAN relaxed 5 candidates, and this is the lowest that ended soundly, as the relaxation's mesh ranked them. No larger repeat was tried, and the search kept the boundary to a layer about 10 Å thick.", "tests": "These tests began from our usual meshes, which have a single layer of k-points along the normal. We tested one randomly drawn high-angle boundary in each of nine conductors, in r²SCAN. Grains about 1.7 times as thick changed the energy by at most 3%. Outside MoSi2, they changed the resistance by 4% in Cu and by under 2% in the rest. In six, 18 Å of each crystal in place of 11, and a finer sum over k-points, each changed the resistance by under 1%. MoSi2's changed by 7% with a longer slab and by 2% with a finer sum. Searches twice as long, from other seeds, changed the energy by at most 1.9% for eight boundaries in elemental metals and eight in compounds, but two of their resistances by 5 and 9%. For one boundary each in CoAl, RhAl, IrAl, NiSi and NiSi2, 22 Å of each crystal in place of 15 changed the resistance by at most 0.4%, though a crystal's potential had strayed by up to 0.5 eV. On 15 ordered grain boundaries in 11 conductors, 25 Å of each crystal in the slab changed the resistance by at most 0.5%. As a second code, SIESTA with TBtrans repeated 21 of our smaller general boundaries and faults in PBEsol, on the same structures and by the same formula. Of those, 9 had guests, and all were drawn at random. Our DFT code's whole resistance differed from SIESTA's by a median 0.9%, and by at most 19%.", "lab_check": "This method missed its lab check. As a share of what measured polycrystals show for each boundary crossed, which is itself uncertain by up to twofold, the median resistance of three to five clean general boundaries was about 110% in Al, 30% in Cu and 30% in Ni. Against less certain measurements it was about 110% in Ag, 50% in Au and 90% in Mo. In Zn the search gave too few boundaries to compare. Earlier studies by this method missed too, as real boundaries in bulk metals resisted more than the calculated ones. These energies haven't been compared with measurements.", "geometry": {"chosen": "At random, from the boundaries with unlike planes on the two sides that fit a small periodic cell, are turned by over 15° and lie over 10° from a symmetric one, leaving out those near Σ3 to Σ11. It stands for a general boundary, but isn't a draw from a real film's.", "lower grain": {"plane": "(-2 -13 5)", "along_x": "[4 -1 -1]"}, "upper grain": {"plane": "(-3 -3 2)", "along_x": "[1 -1 0]"}, "disorientation_deg": 33.6, "that_smallest_equivalent_rotation's_axis_from_the_boundary's_normal_deg": 90, "sigma": 33, "largest_strain_of_either_grain_in_the_plane_percent": 0.0, "r²SCAN_lattice_constants_A": [3.801, 3.801, 3.801]}, "energy_J_m2": {"r²SCAN": 1.64, "PBEsol": 1.82, "RPBE": 1.48}, "resistance": {"r²SCAN": {"specific_resistance_fOhm_m2": 0.474, "conductance_per_fOhm_m2": 1.099, "perfect_crystal's_ballistic_conductance_per_fOhm_m2": {"lower grain": 2.36, "upper grain": 2.23}, "percent_of_channels_reflected": {"lower grain": 53.5, "upper grain": 50.6}, "percent_that_must_reflect_for_want_of_a_channel_at_the_same_wavevector_of_this_cell": {"lower grain": 9.0, "upper grain": 4.0}, "change_in_the_resistance_on_every_other_k_point_percent": 1.1}, "PBEsol": {"specific_resistance_fOhm_m2": 0.479, "conductance_per_fOhm_m2": 1.089, "perfect_crystal's_ballistic_conductance_per_fOhm_m2": {"lower grain": 2.35, "upper grain": 2.2}, "percent_of_channels_reflected": {"lower grain": 53.6, "upper grain": 50.6}, "percent_that_must_reflect_for_want_of_a_channel_at_the_same_wavevector_of_this_cell": {"lower grain": 9.0, "upper grain": 3.0}, "change_in_the_resistance_on_every_other_k_point_percent": 1.3}, "LAK": {"specific_resistance_fOhm_m2": 0.465, "conductance_per_fOhm_m2": 1.115, "perfect_crystal's_ballistic_conductance_per_fOhm_m2": {"lower grain": 2.38, "upper grain": 2.26}, "percent_of_channels_reflected": {"lower grain": 53.1, "upper grain": 50.5}, "percent_that_must_reflect_for_want_of_a_channel_at_the_same_wavevector_of_this_cell": {"lower grain": 9.0, "upper grain": 4.0}, "change_in_the_resistance_on_every_other_k_point_percent": 1.1}}, "its_range_across_methods_as_percent_of_their_mean": 2.9, "resistivity_that_one_such_boundary_across_a_line_every_10_nm_would_add_uOhm_cm": {"r²SCAN": 4.74, "PBEsol": 4.79, "LAK": 4.65}, "resistance_over_that_of_a_wall_that_scatters_every_electron_at_random": {"r²SCAN": 1.1, "PBEsol": 1.1, "LAK": 1.1}, "copper_by_the_same_methods": {"of": "the same boundary", "specific_resistance_fOhm_m2": {"r²SCAN": 0.208, "PBEsol": 0.207, "LAK": 0.214}, "this_one's_over_that": {"r²SCAN": 2.3, "PBEsol": 2.3, "LAK": 2.2}}, "another_form_of_this_boundary": {"about": "In r²SCAN, the highest form on which one of the searches ended, as the relaxation's mesh ranked them.", "energy_J_m2": 1.66, "specific_resistance_fOhm_m2": 0.482}, "the_boundary": {"about": "In r²SCAN, against the perfect crystal with as many atoms. An atom is disturbed if its dozen or so nearest neighbours lie, as a root mean square, over 0.27 Å from their places on either side.", "repeat's_area_A2": 101.6, "excess_volume_A3_per_A2": 0.37, "disturbed_atoms_per_nm2": 36.4, "thickness_of_their_layer_A": 5.6, "change_in_pairs_within_3.24_A_per_nm2": {"Rh–Rh": -25.6}, "shortest_distances_A": {"Rh–Rh": {"here": 2.35, "in_the_bulk": 2.69}}, "roomiest_hole's_distance_to_its_atoms_A": {"here": 2.17, "in_the_bulk": 1.9}}, "structure": {"repeat_in_the_plane_A": [[8.0623, 0.0, 0.0], [0.0, 12.6052, 0.0]], "lower_crystal": {"fills_the_heights_below_A": 0.0, "vectors_A": [[-8.0623, 0.0, 0.0], [0.0, -12.6052, 0.0], [3.1353, -3.4378, 0.135]], "atoms_A": [["Rh", 6.495, 8.021, -0.068]]}, "atoms_between_A": [["Rh", 1.57, 4.583, 0.064], ["Rh", 4.703, 1.143, 0.194], ["Rh", 7.838, 10.314, 0.34], ["Rh", 2.912, 6.874, 0.471], ["Rh", 6.048, 3.438, 0.609], ["Rh", 1.119, -0.001, 0.744], ["Rh", 4.253, 9.166, 0.874], ["Rh", 7.392, 5.731, 1.018], ["Rh", 2.461, 2.286, 1.151], ["Rh", 5.599, 11.464, 1.289], ["Rh", 0.674, 8.018, 1.401], ["Rh", 3.805, 4.584, 1.548], ["Rh", 6.943, 1.147, 1.691], ["Rh", 2.009, 10.311, 1.832], ["Rh", 5.153, 6.884, 1.969], ["Rh", 0.226, 3.435, 2.082], ["Rh", 3.357, -0.001, 2.233], ["Rh", 6.492, 9.171, 2.371], ["Rh", 1.567, 5.732, 2.508], ["Rh", 4.709, 2.284, 2.609], ["Rh", 7.832, 11.459, 2.767], ["Rh", 2.908, 8.021, 2.908], ["Rh", 6.049, 4.584, 3.04], ["Rh", 1.111, 1.143, 3.194], ["Rh", 4.255, 10.309, 3.296], ["Rh", 7.394, 6.879, 3.44], ["Rh", 2.468, 3.431, 3.57], ["Rh", 5.591, -0.003, 3.728], ["Rh", 0.652, 9.147, 3.837], ["Rh", 3.819, 5.736, 3.971], ["Rh", 6.947, 2.287, 4.126], ["Rh", 2.004, 11.448, 4.236], ["Rh", 5.145, 8.027, 4.407], ["Rh", 0.225, 4.571, 4.516], ["Rh", 3.376, 1.144, 4.656], ["Rh", 6.489, 10.313, 4.817], ["Rh", 1.561, 6.878, 4.927], ["Rh", 4.721, 3.413, 5.015], ["Rh", 7.825, -0.009, 5.211], ["Rh", 2.92, 9.16, 5.336], ["Rh", 6.076, 5.747, 5.45], ["Rh", 1.133, 2.301, 5.61], ["Rh", 4.259, 11.43, 5.73], ["Rh", 7.376, 8.012, 5.919], ["Rh", 2.479, 4.592, 5.975], ["Rh", 5.615, 1.152, 6.166], ["Rh", 0.659, 10.265, 6.221], ["Rh", 3.812, 6.889, 6.441], ["Rh", 6.961, 3.418, 6.617], ["Rh", 1.998, 0.012, 6.643], ["Rh", 5.16, 9.162, 6.88], ["Rh", 0.229, 5.689, 6.934], ["Rh", 3.369, 2.34, 7.079], ["Rh", 4.742, 4.578, 7.286], ["Rh", 6.381, 11.449, 7.355], ["Rh", 1.565, 8.034, 7.356], ["Rh", 7.827, 1.131, 7.633], ["Rh", 2.885, 10.366, 7.756], ["Rh", 1.221, 3.502, 8.004], ["Rh", 5.995, 6.85, 8.007], ["Rh", 4.135, 0.065, 8.007], ["Rh", 0.618, 11.409, 8.433], ["Rh", 7.344, 9.167, 8.434], ["Rh", 2.522, 5.762, 8.516], ["Rh", 3.735, 8.143, 8.773], ["Rh", 5.657, 2.205, 8.798], ["Rh", 0.259, 6.836, 9.169], ["Rh", 7.066, 4.562, 9.186], ["Rh", 4.435, 4.493, 9.617], ["Rh", 3.026, 2.283, 9.729], ["Rh", 0.246, 2.25, 9.888], ["Rh", 7.016, 0.011, 10.0], ["Rh", 1.779, 0.036, 10.208], ["Rh", 4.435, 12.589, 10.339], ["Rh", 3.076, 10.261, 10.439], ["Rh", 5.753, 10.29, 10.443], ["Rh", 0.368, 10.261, 10.622], ["Rh", 1.751, 8.017, 10.905], ["Rh", 7.046, 8.03, 10.957], ["Rh", 4.438, 7.968, 11.071], ["Rh", 3.001, 5.69, 11.29], ["Rh", 5.769, 5.712, 11.376], ["Rh", 0.379, 5.66, 11.388], ["Rh", 1.711, 3.411, 11.755], ["Rh", 7.047, 3.404, 11.768], ["Rh", 4.39, 3.346, 11.838], ["Rh", 0.366, 1.097, 12.197], ["Rh", 5.758, 1.13, 12.205], ["Rh", 3.074, 1.118, 12.244], ["Rh", 7.078, 11.421, 12.55], ["Rh", 1.732, 11.422, 12.585], ["Rh", 4.393, 11.387, 12.61], ["Rh", 5.739, 9.149, 12.985], ["Rh", 3.061, 9.13, 13.002], ["Rh", 0.375, 9.114, 13.004], ["Rh", 1.709, 6.842, 13.375], ["Rh", 7.09, 6.839, 13.395], ["Rh", 4.387, 6.817, 13.402], ["Rh", 3.056, 4.548, 13.798], ["Rh", 5.743, 4.543, 13.801], ["Rh", 0.362, 4.531, 13.807], ["Rh", 1.709, 2.255, 14.206], ["Rh", 7.102, 2.256, 14.217], ["Rh", 4.416, 2.243, 14.266], ["Rh", 5.751, 12.559, 14.597], ["Rh", 0.364, 12.547, 14.605], ["Rh", 3.069, 12.561, 14.642], ["Rh", 1.711, 10.269, 14.994], ["Rh", 7.097, 10.273, 15.007], ["Rh", 4.398, 10.265, 15.057], ["Rh", 5.745, 7.983, 15.376], ["Rh", 3.054, 7.982, 15.429], ["Rh", 0.373, 7.98, 15.46], ["Rh", 1.71, 5.688, 15.776], ["Rh", 7.091, 5.695, 15.835], ["Rh", 4.394, 5.684, 15.848]], "upper_crystal": {"fills_the_heights_above_A": 16.033, "vectors_A": [[-2.6874, 0.0, 0.0], [0.0, -12.6052, 0.0], [1.3437, -2.2919, 0.4051]], "atoms_A": [["Rh", 5.745, 3.402, 16.235]]}}, "run_times": ["r²SCAN relaxation of the bulk, in our DFT code (1 atoms): 8 s on 16 vCPUs (AMD EPYC).", "search for the boundary's low forms, on the learned potentials NEP89, PET-MAD-XS and PET-MAD, 3 runs: 1,894 to 1,989 s each on 32 vCPUs (AMD EPYC).", "r²SCAN relaxation of a form of the boundary, in our DFT code, 5 runs (219 to 232 atoms): 19 to 21 s each on one H200.", "r²SCAN single points of the grains' perfect crystals, in our DFT code, 2 runs (1 atoms): 8 to 13 s each on one H200.", "r²SCAN single point of the bicrystal, in our DFT code, 2 runs (219 to 232 atoms): 85 to 91 s each on one H200.", "PBEsol relaxation of the bulk, in our DFT code (1 atoms): 6 s on 16 vCPUs (AMD EPYC).", "PBEsol single point of the bicrystal, in our DFT code (232 atoms): 45 s on one H200.", "PBEsol single points of the grains' perfect crystals, in our DFT code (1 atoms): 10 s on one H200.", "RPBE relaxation of the bulk, in our DFT code (1 atoms): 6 s on 16 vCPUs (AMD EPYC).", "RPBE single point of the bicrystal, in our DFT code (232 atoms): 71 s on one H200.", "RPBE single points of the grains' perfect crystals, in our DFT code (1 atoms): 13 s on one H200.", "r²SCAN transmission in our DFT code, 2 runs (332 to 338 atoms): 263 to 273 s each on one H200.", "PBEsol transmission in our DFT code (338 atoms): 221 s on one H200.", "LAK transmission in our DFT code (338 atoms): 350 s on one H200."]}